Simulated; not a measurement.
{"formula": "Na2Au2UTe4", "space_group": "C2/m", "property": "effective masses", "method": {"name": "r²SCAN+rVV10 without spin–orbit coupling or phonons, as the bare bands' conductivity masses, averaged over each edge's carriers at 300 K", "program": "The DFT code and BoltzTraP2 26.3.1"}, "notes": ["A carrier's mass is the harmonic mean over directions.", "The distance to the next band is the least at one k-point, among the states within 0.1 eV of the edge.", "The moments are held in their order, which a real crystal may have lost at 300 K. Another order, even of nearly the same energy, can halve or double a heavy mass.", "In reality an actinide's 5f bands are much changed by spin–orbit coupling and by correlation, which are left out, so the figures for any edge that is made of them are only a rough guide.", "The remaining notes are on the crystal's structure and ground state.", "A partly filled 5f shell has several states in r²SCAN, and a calculation can end in one that is up to 0.1 eV per atom above the lowest, with another gap and another ranking of the magnetic orders.", "The ground state's moments on uranium are the spins alone, without the orbital moments that spin–orbit coupling brings. The real moments on uranium, and their order, may be quite different, or they may vanish.", "Spin–orbit coupling, which is left out, splits the 5f bands of uranium, and may change the band gap markedly.", "Without spin–orbit coupling, a narrow gap in r²SCAN+rVV10 of a compound of Sb, Te, Hg or Tl can be too wide as well as too narrow.", "r²SCAN+rVV10 can choose the wrong magnetic order, or give one to a crystal that really has none."], "caution": "Some of these results are doubtful; see the notes after them.", "values": {"electron_mass_mₑ": 3.5, "electron_masses_by_direction_mₑ": {"along b": 2.2, "at 6° from a": 2.9, "at 6° from the normal to the ab plane": 14}, "electron_density_of_states_mass_mₑ": 5.2, "effective_density_of_conduction_states_at_300_K_per_cm3": 2.9e+20, "distance_to_the_next_conduction_band_of_its_spin_eV": 0.12, "hole_mass_mₑ": 0.6, "hole_masses_by_direction_mₑ": {"along b": 0.21, "at 10° from [10−1]": 5.7, "at 27° from [101]": 13}, "hole_density_of_states_mass_mₑ": 1.5, "effective_density_of_valence_states_at_300_K_per_cm3": 4.6e+19, "distance_to_the_next_valence_band_of_its_spin_eV": 0.08}, "structure": {"cell": {"a": 15.673, "b": 4.345, "c": 8.185, "beta": 116.12}, "sites": [["Na", "4i", 0.1247, 0, 0.6098], ["Au", "4i", 0.3175, 0, 0.0041], ["U", "2a", 0, 0, 0], ["Te", "4i", 0.2142, 0, 0.2358], ["Te", "4i", 0.4975, 0, 0.7305]], "relaxed_in": "r²SCAN+rVV10", "starting_structure": "a calculated one from the Alexandria database"}, "ground_state": {"method": "r²SCAN+rVV10", "program": "dft", "energy_above_hull_meV_per_atom": 42, "magnetic_order": "antiferromagnetic"}, "notes_on_the_results": {"notes": ["HSE06 puts a band edge in another valley, so the masses may differ from these.", "The gap of these bands, 0.25 eV, is well under HSE06's, 0.84, so a light band's mass is probably too light.", "The magnetic cell is twice as large as the crystal's primitive cell. That folds the bands, so the next band can be the same one, brought from another wavevector.", "The remaining notes are on the crystal's structure and ground state.", "Against the structure on which the magnetic orders were first compared, the lowest one's relaxation shifts atoms by up to 0.05 Å."], "on_the_method": {"known_error": "We have no test on magnets or on bands as narrow as its electrons', whose masses depend strongly on the functional, and whose real carriers often hop as small polarons."}}, "run_times": {"this_property": ["r²SCAN+rVV10 single point with band energies, 6 runs (18 atoms, 108 k-points, spin-polarised): from 54 s (bands at 266 k-points) to 3.5 min (bands at 320 k-points) on 16 vCPUs, summing to 9.1 min.", "BoltzTraP2, band interpolation and Boltzmann transport (18 atoms, 12 bands, 774 irreducible k-points): 24 s on 4 vCPUs (AMD EPYC).", "Together these used 2.4 vCPU-hours."]}}